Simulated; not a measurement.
{"formula": "LaAgGa3", "space_group": "I4mm", "property": "orbital make-up of the electronic states", "method": {"name": "r²SCAN, with Löwdin's projections of the states", "program": "our DFT code", "known_error": "In our tests on 61 crystals, our DFT code and VASP agreed within 0.05 eV on a centre and 1 point on a share nine times in ten, but another choice of orbitals often changes a share by 10 to 60% of itself, and typically moves a centre by 0.1 eV, or by 0.3 for an early metal's d and 0.7 for a metal's p."}, "notes": ["Our DFT code projects the states on free atoms' orbitals, made orthogonal by Löwdin's method, and our own script averages over energy, so counts and shares are approximate.", "A shell's centre is the mean energy of the middle 80% of its filled states, over all its element's atoms, and its marks are the means around their 10% and 90% points. Its count includes its share of the bonds, so a formally empty shell has one too.", "Energies are from the Fermi level, and states are counted down to −12 eV, or −17 for La 5d, Ga 4s and Ga 4p. A shell may have gaps between its marks, so its centre is a mean and needn't be a level. Weight in a distant band can pull a mark far out, and the centre too.", "Densities of states are of both spins, and are converged to about 5%, except beside narrow peaks and in dips. Those at the Fermi level are averaged over about 0.1 eV, so beside a steep edge they take in its tail.", "The rest of the states lies in shells that aren't named, such as most elements' outer s, or in no orbital, as between the atoms. Most metals' empty p shells aren't projected on, so their neighbours' counts and shares take in part of that weight.", "The d shell of La is wide enough to take in part of the neighbours' states, so its weight in the filled states and at the Fermi level can be too high.", "The f shell of La is empty in the free atom, so its count is mixed in from other states, and its weight in the filled states and at the Fermi level depends much on the projection."], "values": {"filled_shells": {"La 5d": {"electrons_per_atom": 2.1, "centre_eV": -2.33, "lower_mark_eV": -6.9, "upper_mark_eV": -0.4}, "La 4f": {"electrons_per_atom": 0.2, "centre_eV": -1.58, "lower_mark_eV": -5.1, "upper_mark_eV": -0.2}, "Ag 4d": {"electrons_per_atom": 9.6, "centre_eV": -5.66, "lower_mark_eV": -6.5, "upper_mark_eV": -4.6}, "Ga 4s": {"electrons_per_atom": 1.1, "centre_eV": -6.48, "lower_mark_eV": -9.5, "upper_mark_eV": -2.3}, "Ga 4p": {"electrons_per_atom": 2.1, "centre_eV": -3.12, "lower_mark_eV": -7.6, "upper_mark_eV": -0.7}}, "states_at_the_fermi_level_per_eV_per_atom": 0.31, "mean_states_per_eV_per_atom_in_ranges_from_the_fermi_level": {"−1.5 to 0 eV": 0.45, "−0.3 to 0 eV": 0.34, "0 to 0.3 eV": 0.3, "0 to 1.5 eV": 0.37}, "shares_at_the_fermi_level_percent": {"Ga 4p": 44, "La 5d": 32, "Ga 4s": 10, "La 4f": 5, "Ag 4d": 3, "the rest": 6}, "states_at_the_fermi_level_per_eV_per_atom_of_its_element": {"La 5d": 0.5, "La 4f": 0.084, "Ag 4d": 0.053, "Ga 4s": 0.051, "Ga 4p": 0.23}}, "structure": {"cell": {"a": 4.367, "c": 10.843}, "sites": [["La", "2a", 0, 0, 0], ["Ag", "2a", 0, 0, 0.3637], ["Ga", "2a", 0, 0, 0.5974], ["Ga", "4b", 0, 0.5, 0.2367]], "relaxed_in": "r²SCAN", "starting_structure": "a calculated one from the Alexandria database"}, "ground_state": {"method": "r²SCAN", "program": "our DFT code", "energy_above_hull_meV_per_atom": 33, "magnetic_order": "none"}, "notes_on_the_results": {"notes": ["Within 1.5 eV of the Fermi level the density of states, per eV and atom and averaged over about 0.1 eV, is highest (0.76) at the upper end of that range. Within 1.5 eV of the Fermi level it is lowest (0.25) at +0.75 eV.", "The remaining notes are on the crystal's structure and ground state.", "The crystal lies 33 meV per atom above another structure of this formula, one built by analogy with a form of SmAgGa₃, in space group I-4m2."]}, "run_times": {"this_property": ["Our DFT code, r²SCAN single point with density of states (5 atoms, 9×9×9 k-mesh, 16×16×16 k-mesh for the density of states): 61 s on 4 vCPUs (Intel Xeon)."]}}